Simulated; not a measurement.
{"material": "amorphous Si oxynitride with 16% N", "nominal_atomic_percent": {"N": 10.39, "O": 54.55, "Si": 35.06}, "how_its_cells_were_made": "The learned potential PET-MAD-S 1.6 cooled 6 melts of about 97 atoms (starting temperature 4200 to 4500 K) at 92 to 99 K/ps, with its pressure corrected to DFT's, to 45% of their starting temperature, and then to 300 K in a few ps. VASP, in r²SCAN+rVV10 without spin, then relaxed each glass's atoms and volume at 0 K. Springs kept the hot anions from pairing. So fast a quench leaves more disorder than a real glass has, and the composition may really crystallise or unmix.", "cell": "Number 5 of 6. One cell's values scatter about the glass's.", "atoms_in_the_cell": {"N": 10, "O": 53, "Si": 34}, "structure": {"method": "A learned potential's quench, last relaxed in r²SCAN+rVV10 by our DFT code.", "cubic_cell_side_angstrom": 11.113, "positions_angstrom": {"N": [[7.99, 4.75, 7.3], [8.86, 5.33, 2.46], [6.0, 3.46, 5.31], [1.81, 7.38, 0.68], [1.38, 6.79, 5.23], [4.84, 5.98, 8.32], [7.07, 3.67, 2.7], [6.74, 8.22, 0.89], [2.4, 8.46, 3.18], [8.69, 2.38, 8.8]], "O": [[6.15, 6.25, 2.61], [2.3, 0.07, 2.48], [1.86, 1.7, 5.95], [8.81, 7.93, 2.54], [8.71, 3.58, 0.23], [1.2, 8.27, 7.39], [3.0, 10.62, 4.89], [9.82, 0.25, 10.04], [3.82, 8.36, 7.47], [1.26, 4.87, 10.79], [2.73, 5.91, 2.99], [5.08, 8.18, 9.76], [3.2, 2.2, 3.78], [0.85, 2.94, 1.37], [6.44, 8.38, 7.53], [8.51, 10.39, 7.93], [3.78, 5.65, 5.57], [4.18, 4.16, 10.45], [2.32, 2.44, 10.31], [6.33, 2.38, 7.6], [4.27, 7.47, 1.43], [9.55, 2.61, 2.46], [4.02, 3.67, 7.25], [7.14, 10.03, 2.78], [6.71, 1.09, 1.2], [8.41, 3.25, 5.0], [2.53, 10.68, 7.43], [4.83, 0.29, 2.8], [6.61, 4.12, 9.48], [4.4, 1.24, 6.31], [1.76, 4.13, 4.74], [10.37, 6.35, 0.74], [4.95, 1.68, 10.23], [11.06, 7.09, 3.13], [0.34, 9.65, 0.07], [7.03, 1.17, 3.88], [0.46, 7.33, 9.79], [10.66, 6.05, 7.16], [7.42, 5.72, 4.78], [7.18, 0.55, 9.75], [0.63, 9.56, 4.33], [2.16, 5.71, 7.58], [9.53, 5.0, 9.31], [3.74, 2.18, 1.3], [5.86, 5.95, 11.03], [10.77, 0.59, 1.45], [7.54, 9.05, 9.77], [5.43, 10.35, 11.03], [0.56, 1.91, 3.72], [8.92, 9.93, 0.88], [8.76, 7.45, 8.08], [10.93, 2.84, 10.07], [2.36, 9.21, 9.56]], "Si": [[9.8, 6.69, 2.21], [2.11, 10.05, 3.67], [11.0, 1.97, 2.25], [3.51, 1.19, 2.55], [5.35, 5.08, 9.78], [7.49, 4.41, 5.73], [5.75, 6.91, 1.22], [9.23, 5.87, 7.95], [2.82, 7.29, 2.05], [0.67, 6.32, 11.07], [3.7, 5.27, 7.18], [7.31, 5.34, 3.2], [8.6, 0.59, 9.02], [1.8, 2.53, 4.55], [9.47, 3.46, 9.9], [10.24, 10.67, 0.33], [6.43, 0.35, 2.63], [6.07, 0.71, 10.86], [2.95, 0.51, 6.17], [7.39, 3.37, 8.27], [1.08, 3.27, 10.92], [2.46, 5.6, 4.58], [3.83, 2.63, 10.86], [5.1, 7.72, 8.21], [5.12, 2.67, 6.54], [6.18, 8.99, 10.61], [1.02, 6.7, 6.91], [7.09, 2.74, 4.14], [8.6, 3.74, 1.84], [7.92, 9.03, 1.78], [0.96, 7.95, 4.05], [2.46, 9.14, 7.93], [1.31, 8.53, 10.58], [7.88, 8.84, 8.22]]}}, "density": {"method": "The volume that VASP's r²SCAN+rVV10 gave after the learned potential's quench.", "known_error": "It was 4% from the measured density (root mean square) in 45 oxide glasses and dense films.", "g_per_cm3": 2.35}, "thermal_conductivity": {"method": "Calculated by the harmonic theory of Allen and Feldman, in r²SCAN+rVV10 without spin, by our plane-wave PAW DFT code. That relaxed the cell's atoms again at its volume, to 0.003 eV/Å, and found its force constants by perturbation theory, at 500 eV and Γ. They were interpolated to 4×4×4 wavevectors, with the long-ranged forces of the Born charges. A mode's diffusivity sums its couplings to the others by the heat flux, and we gave that sum's delta function a Gaussian's standard deviation of 1.6 meV, which is four spacings of the lower half of the modes. The modes have Bose–Einstein statistics, and the structure is frozen at every temperature. Anharmonicity, the long free paths of sound waves, any electrons' heat and a film's interfaces are left out.", "known_error": "It usually reads low, and it failed its check on films. For about 55 bulk oxide glasses at room temperature, it gave a median 0.8 of the measured value, and 0.65 to 1.1 for eight in ten. About a quarter of those were measured as diffusivities, which we multiplied by our own heat capacities. For 19 oxide and nitride films the median was 0.8 too, but that range was 0.5 to 1.6, and it predicted the changes between one laboratory's films no better than assuming none. In–Zn and In–Ga–Zn oxides read 0.45 to 0.75, and no oxide of Hf or Zr could be checked. Other temperatures are nearly unchecked, and the cold values can be much lower still, as Si₃N₄'s was at 100 K.", "at_300_k_w_per_m_k": 1.0, "along_x_y_and_z_at_300_k_w_per_m_k": [0.937, 1.25, 0.817], "by_temperature_w_per_m_k": {"100 K": 0.467, "150 K": 0.671, "200 K": 0.816, "250 K": 0.922, "300 K": 1.0, "400 K": 1.11, "500 K": 1.18, "600 K": 1.23}}, "dielectric_response": {"method": "Perturbation theory in r²SCAN+rVV10 by our DFT code, on a shifted 2×2×2 mesh, with the ions' part from the harmonic modes at Γ. One soft mode can dominate that part in a cell.", "known_error": "These weren't themselves checked against measurements. In 356 oxide cells both constants were a median 2% above those of a method in VASP, whose static constant erred by about 25% against measured oxides. That one was 1.6 to 1.8 times too high for five of nine films with much La or Zr, and only 0.4 to 0.6 of the four highest measured constants, those of Nb₂O₅, SrTa₂O₆, LaLuO₃ and a bismuth borate.", "electronic_dielectric_constant": 2.37, "static_dielectric_constant": 4.29, "mean_born_charges_e": {"N": -1.96, "O": -1.67, "Si": 3.18}}, "run_times": ["r²SCAN+rVV10 relaxation, perturbation theory with a field and Allen–Feldman sums in our DFT code (97 atoms): 413 s on 16 vCPUs (AMD EPYC)."]}